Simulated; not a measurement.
{"formula": "RbMnPuCl6", "space_group": "P-31c", "property": "band gap", "method": {"name": "HSE06, without phonons or spin–orbit coupling", "program": "dft", "known_error": "We have no test on such magnets, and in our tests on four magnetic dioxides of actinides HSE06 missed the measured gap by 0.3 eV on average."}, "notes": ["Excitations within a partly filled d shell can absorb light far below this gap.", "Spin–orbit coupling, which is left out, splits a partly filled f shell, and may change this gap markedly.", "The remaining notes are on the crystal's structure and ground state.", "A partly filled 5f shell has several states in r²SCAN, and a calculation can end in one that is up to 0.1 eV per atom above the lowest, with another gap and another ranking of the magnetic orders.", "r²SCAN puts the filled 5f levels of plutonium too high and the empty ones too low, so the real gap may be much wider than r²SCAN's, as it was by 1.5 to 2 eV in our tests of three dioxides.", "r²SCAN+U+rVV10 can choose the wrong magnetic order, or give one to a crystal that really has none."], "caution": "The crystal's structure or ground state is in some doubt; see the notes after the results.", "structure": {"cell": {"a": 6.883, "c": 13.811}, "sites": [["Rb", "2b", 0, 0, 0], ["Mn", "2c", "1/3", "2/3", 0.25], ["Pu", "2d", "2/3", "1/3", 0.25], ["Cl", "12i", 0.0196, 0.382, 0.1421]], "relaxed_in": "r²SCAN+U+rVV10 (U = 1.7 eV on Mn)", "starting_structure": "a calculated one from the Alexandria database"}, "values": {"band_gap_eV": 3.6, "gap_type": null, "least_direct_gap_eV": null, "band_gap_with_spin_orbit_eV": null, "sizes_of_the_largest_moments_within_atomic_spheres_μB": {"Pu": 4.71, "Mn": 4.51}}, "ground_state": {"method": "r²SCAN+U+rVV10", "program": "dft", "energy_above_hull_meV_per_atom": 53, "band_gap_eV": 1.05, "band_gap_with_spin_orbit_eV": 0.92, "magnetic_order": "ferrimagnetic"}, "notes_on_the_results": {"notes": ["Whether the gap is direct is left open, since the calculated cell, of 36 atoms, is nearly 2 copies of a smaller one, whose bands it folds together.", "HSE06 with spin–orbit coupling isn't set up here for magnets. The change that the coupling makes in r²SCAN+U+rVV10 would leave a gap of 3.47 eV, but what it does to this partly filled shell there needn't hold in HSE06.", "The remaining notes are on the crystal's structure and ground state.", "The ground state's moments on plutonium are the spins alone, without the orbital moments that spin–orbit coupling brings. The real moments on plutonium, and their order, may be quite different, or they may vanish.", "A distortion to a lower symmetry strains the crystal by up to 0.3% and shifts atoms by up to 0.07 Å, which is averaged out in the structure that is given.", "The ground state's band edges weren't searched for again with spin–orbit coupling, so its gap with that may be too wide."]}, "run_times": {"this_property": ["HSE06 single point with band energies, 2 runs (36 atoms, 4 k-points, bands at 6 k-points, spin-polarised): 27 to 77 min each on 32 vCPUs (Intel Xeon).", "PBEsol+U single point, 2 runs (36 atoms, 4 k-points, spin-polarised): 2.2 to 3.2 min each on 4 vCPUs (Intel Xeon).", "PBEsol+U search for the lowest filling of the orbitals (36 atoms, 4 k-points, spin-polarised, light settings): 5.6 min on 16 vCPUs (Intel Xeon).", "Together these used 57 vCPU-hours."]}}